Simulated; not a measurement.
{"property": "core-level binding energies and their shifts (XPS)", "surface": "bare TiN(100)", "species": "SiMe3Cl (chlorotrimethylsilane), adsorbed whole. Its Cl is bonded to 1 Ti of the surface.", "structure_from": "r²SCAN+rVV10 in our DFT code relaxed it, after a search with a learned potential. It's the lowest structure found in which the adsorbate stays whole, but the search also met a lower product of a reaction. In that functional it lies at -0.70 eV from the clean slab and the free adsorbate.", "series": ["Core levels after adsorption of trimethylsilyl compounds, Me3SiX, on bare TiN(100), changing the group X", "Core levels after adsorption of the methylchlorosilanes on bare TiN(100), changing the number of Cl", "Core levels after adsorption of SiMe3Cl on the bare (100) faces of cubic nitrides and carbides, changing the compound", "Core levels after adsorption of SiMe3Cl on the metals, nitrides and oxides that meet in selective deposition, changing the surface"], "slab": "The slab was cut from the bulk crystal, with 4 atomic layers. The lowest 2 are held at the bulk's places. Here its cell has 52 Ti, 52 N, Si, 3 C, 9 H and Cl in all, on 1.16 nm², which makes 0.86 of the added species per nm².", "definition": "A binding energy is the energy that takes one electron out of that atom's core shell, with the other electrons relaxed and the nuclei held, as in the main line of an X-ray photoelectron spectrum (XPS). It counts from the Fermi level. For a shift from a gas, the clean face's work function is added. A shift is this line less the other, so that a positive one is a higher binding energy. Its initial-state part is the change in the depth of the shell's Kohn–Sham level without a hole, and its final-state part is the rest, which is negative where the hole is better screened. Satellites, multiplets and vibrations are left out.", "method": "Plane-wave PAW DFT in VASP 6.6.1, in r²SCAN, RPBE and PBEsol, all on that one structure, with a cutoff of 450 eV, real-space projectors, Gaussian smearing of 0.15 eV, a Γ-centred 3×3 mesh, and the Coulomb kernel cut off across the vacuum. The PAW files are Ti_sv, N_GW, Si_GW, C, H and Cl_GW. Each energy is the difference of two self-consistent total energies, with and without the hole (ΔSCF). The hole is spherical and has no spin, and the rest of the core is frozen. The runs have no spin. The electron goes to the Fermi level. Our own classical correction, for a charge and its mirror image with the calculated dipole, takes out the repulsion of the hole's periodic images. Charges are Bader's, from critic2, and count the hole's own. They're only a rough guide to a shift, since a hole makes its atom's basin swell, and the border between two atoms of one element moves easily. So a species' gain of Bader electrons overstates what the hole draws from the slab, most of all where its atom is bonded to the surface. A bond here is a distance within about 0.4 Å of the sum of two covalent radii.", "scale": "The calculation gives only differences, so each functional is made to match one measured line of each element, which no shift depends on: Si 2p3/2 at 107.1 eV in SiH4 gas (our estimate from the 107.3 eV that Ozaki et al., 2016 give for Si 2p, which we take for the doublet's centre); Cl 2p3/2 at 207.39 eV in HCl gas (as given by Beach, 1985); C 1s at 290.84 eV in CH4 gas (as given by Wang and Chong, 2025); Ti 2p3/2 at 453.8 eV from the Fermi level in titanium (as given by the X-Ray Data Booklet); N 1s at 405.52 eV in NH3 gas (as given by Jana and Herbert, 2023).", "known_errors": "Our lab check was on faces of metals, clean and with atoms or small molecules. r²SCAN missed 19 measured shifts of the substrate's own top atoms by 0.07 eV on average, or 20% of their mean size (RPBE by 0.06 eV and PBEsol by 0.06 eV), and by 0.1 at most, and had the right sign in 15 of the 15 of 0.2 eV or more. It missed 34 binding energies by 0.20 eV on average, or 0.05% (RPBE by 0.26 eV and PBEsol by 0.27 eV), and by 0.7 at most. In a change of those from one species or surface to another it missed by 0.29 eV, or 23% of the changes' mean size. That met our own marks. It had no case like this one, with such a species on this sort of substrate, so these values' errors may be larger. The scale of Ti is set in a metallic crystal, and carries over to other materials less well. On such scales r²SCAN's binding energies of gases were off from measurements by -0.1 to +0.1 eV for Sn, -1.2 to -0.3 eV for Ti, -1.1 to -0.3 eV for Cr, +0.3 to +0.4 eV for Fe and +0.2 to +0.9 eV for Co (at most 0.3%), and no other element was tested. A distance between such a line and another element's has that error too, and shifts between like compounds should be surer. On the molecules by which we chose the PAW files, r²SCAN's shifts differed on average from those of all-electron PySCF, whose whole core relaxes, by 0.18 eV for Si (7%; 6 molecules; 0.11 eV in the final-state part alone), 0.09 eV for Cl (3%; 7 molecules; 0.03 eV in the final-state part alone), 0.05 eV for C (1%; 10 molecules; 0.03 eV in the final-state part alone), 0.09 eV for Ti (3%; 3 molecules; 0.10 eV in the final-state part alone) and 0.04 eV for N (1%; 8 molecules; 0.02 eV in the final-state part alone). In tests on Al, Cu or Ru, a line moved by 0.02 eV on average and 0.07 at most with the holes twice as far apart, at the same coverage (6 holes, in PBEsol); by 0.01 eV on average and 0.02 at most with a finer k-mesh (6 holes, in PBEsol); by 0.04 eV on average and 0.14 at most with a cutoff of 600 eV and exact projectors (6 holes, in r²SCAN). At the top of a tall species the holes' distance moved one by 0.11 eV. No thicker slab of a metal was tested. No shift of a surface species from a free molecule was checked against measurements, and such a one also has the error of the face's vacuum level. The lines are for this coverage, and include the field of the species in the other cells. In three PBEsol tests outside metals, a quarter of the coverage moved a line by 0.14 to 0.37 eV, or 14 to 27% of the species' change to the vacuum level. A line also depends on its structure: bonds 0.02 Å shorter moved one molecule's Hf 4f by 0.22 eV.", "substrate": {"about": "Its own lines are of a hole in a supercell of 128 atoms of the bulk crystal, at the slab's calculated lattice. The scales' crystals have lattices of their own, so even a pure metal's line can differ a little from the one that sets its scale.", "binding_energy_eV": {"Ti 2p3/2": {"r²SCAN": 454.73, "RPBE": 454.75, "PBEsol": 454.76}, "N 1s": {"r²SCAN": 397.22, "RPBE": 397.22, "PBEsol": 397.43}}, "clean_face's_work_function_eV": {"r²SCAN": 2.71, "RPBE": 2.63, "PBEsol": 2.91}, "work_function_with_the_species_in_r²SCAN_eV": 2.13}, "lines": [{"line": "Si 2p3/2", "atom": "Si1", "which_is": "Si in SiMe3Cl, bonded to 3 C and Cl", "atoms_like_it_with_itself": 1, "bond_lengths_ang": {"C": [1.86, 1.86, 1.86], "Cl": [2.11]}, "height_over_the_clean_face's_outermost_heavy_atom_ang": 3.7, "doubt": "With a hole in every cell the work function is under 2 eV, so the species probably draws too many electrons. In one such test, putting the holes twice as far apart cut those by 30%, and the line by 0.11 eV.", "binding_energy_eV": {"r²SCAN": 102.7, "RPBE": 102.49, "PBEsol": 102.46}, "shifts": [{"from": "free SiMe3Cl's Si bonded to 3 C and Cl", "eV": {"r²SCAN": -1.51, "RPBE": -1.69, "PBEsol": -1.53}, "initial-state_part_in_r²SCAN_eV": 0.64, "final-state_part_in_r²SCAN_eV": -2.15}], "in_r²SCAN": {"bader_charge_without_and_with_the_hole_e": [2.8, 1.74], "species'_gain_of_bader_electrons_with_the_hole": 0.77, "correction_for_the_hole's_images_already_included_eV": -0.03}}, {"line": "Cl 2p3/2", "atom": "Cl2", "which_is": "Cl in SiMe3Cl, bonded to Si, and to Ti of the surface", "atoms_like_it_with_itself": 1, "bond_lengths_ang": {"Si": [2.11], "surface Ti": [2.8]}, "height_over_the_clean_face's_outermost_heavy_atom_ang": 2.7, "doubt": "With a hole in every cell the work function is under 2 eV, so the species probably draws too many electrons. In one such test, putting the holes twice as far apart cut those by 30%, and the line by 0.11 eV.", "binding_energy_eV": {"r²SCAN": 201.45, "RPBE": 201.26, "PBEsol": 201.19}, "shifts": [{"from": "free SiMe3Cl's Cl bonded to Si", "eV": {"r²SCAN": -1.17, "RPBE": -1.37, "PBEsol": -1.23}, "initial-state_part_in_r²SCAN_eV": 0.85, "final-state_part_in_r²SCAN_eV": -2.02}], "in_r²SCAN": {"bader_charge_without_and_with_the_hole_e": [-0.79, -0.15], "species'_gain_of_bader_electrons_with_the_hole": 0.51, "correction_for_the_hole's_images_already_included_eV": -0.03}}, {"line": "C 1s", "atom": "C3", "which_is": "C in SiMe3Cl, bonded to 3 H and Si", "atoms_like_it_with_itself": 3, "bond_lengths_ang": {"H": [1.09, 1.09, 1.1], "Si": [1.86]}, "height_over_the_clean_face's_outermost_heavy_atom_ang": 2.9, "doubt": "With a hole in every cell the work function is under 2 eV, so the species probably draws too many electrons. In one such test, putting the holes twice as far apart cut those by 30%, and the line by 0.11 eV.", "binding_energy_eV": {"r²SCAN": 285.86, "RPBE": 285.75, "PBEsol": 285.69}, "shifts": [{"from": "free SiMe3Cl's C bonded to 3 H and Si", "eV": {"r²SCAN": -1.58, "RPBE": -1.74, "PBEsol": -1.6}, "initial-state_part_in_r²SCAN_eV": 0.55, "final-state_part_in_r²SCAN_eV": -2.13}], "in_r²SCAN": {"bader_charge_without_and_with_the_hole_e": [-0.73, -1.51], "species'_gain_of_bader_electrons_with_the_hole": 0.55, "range_of_the_like_atoms'_initial-state_shifts_from_this_one_eV": [-0.06, 0.01], "correction_for_the_hole's_images_already_included_eV": -0.01}}, {"line": "Ti 2p3/2", "atom": "Ti4", "which_is": "surface Ti bonded to 5 N, and to Cl of the species", "atoms_like_it_with_itself": 1, "bond_lengths_ang": {"N": [2.04, 2.12, 2.12, 2.12, 2.13], "species Cl": [2.8]}, "height_over_the_clean_face's_outermost_heavy_atom_ang": -0.1, "binding_energy_eV": {"r²SCAN": 454.82, "RPBE": 454.82, "PBEsol": 454.83}, "shifts": [{"from": "the substrate's own line", "eV": {"r²SCAN": 0.09, "RPBE": 0.07, "PBEsol": 0.07}, "initial-state_part_in_r²SCAN_eV": 0.18, "final-state_part_in_r²SCAN_eV": -0.09}], "in_r²SCAN": {"bader_charge_without_and_with_the_hole_e": [1.82, 1.45], "correction_for_the_hole's_images_already_included_eV": 0.0}}], "agreement_of_the_functionals": {"shifts_whose_sign_they_agree_on": 3, "shifts_whose_sign_they_disagree_on": 0, "other_shifts_within_0.1_eV_of_zero_in_one_or_more": 1, "their_mean_span": "0.15 eV, or 13% of the shifts' mean size"}, "clean_face's_top_atoms'_binding_energies_in_r²SCAN_eV": ["Ti bonded to 5 N, 0.2 Å deep: 454.80", "Ti bonded to 6 N, 2.2 Å deep: 454.55"], "structure": {"about": "In Å, with z along the outward normal. The atoms with lines are numbered, and the rest of the species and the slab's nearest atoms follow.", "cell_ang": [[10.77, 0.0, 0.0], [0.0, 10.77, 0.0], [0.0, 0.0, 23.0]], "atoms": ["Si1 0.00 0.00 0.00", "Cl2 1.84 -0.17 -1.01", "C3 -0.93 1.42 -0.75", "Ti4 1.60 -0.13 -3.80", "C 0.46 0.35 1.77", "H -0.44 0.43 2.38", "H 1.08 -0.45 2.18", "H 1.01 1.29 1.85", "C -0.88 -1.62 -0.17", "H -1.82 -1.60 0.39", "H -1.13 -1.83 -1.22", "H -0.28 -2.45 0.20", "H -1.67 1.07 -1.49", "H -1.49 1.98 0.00", "H -0.25 2.13 -1.23", "N 1.60 -0.13 -5.83", "N 2.01 -2.21 -3.71", "N 3.68 0.29 -3.70", "N -0.48 -0.55 -3.69", "N 1.18 1.95 -3.70", "Ti -0.89 1.53 -3.84", "N -2.96 1.11 -3.69", "Ti -0.46 -0.54 -5.84", "N -2.13 -3.03 -3.69", "Ti 2.01 -2.19 -5.85", "Ti 3.66 0.28 -5.85", "Ti 1.18 1.93 -5.84", "Ti -0.06 -2.62 -3.85", "Ti 4.09 -1.79 -3.85", "Ti 3.26 2.36 -3.85", "N -1.30 3.60 -3.69", "Ti -2.55 -0.96 -3.85", "Ti 0.77 4.02 -3.85"]}, "run_times": ["the ground state of a slab in VASP, in PBEsol and then RPBE and then r²SCAN (118 atoms): 3,063 s on 16 vCPUs (AMD EPYC).", "a core hole of a slab in VASP, in PBEsol and then RPBE and then r²SCAN, 4 runs (118 atoms): 3,013 to 4,542 s each on 16 vCPUs (AMD EPYC)."]}